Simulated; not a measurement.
{"formula": "LaFeZnAl2", "space_group": "P4/mmm", "property": "magnetic moments under pressure", "method": {"name": "r²SCAN, from cells of slightly less and more volume with the shape and atoms relaxed, at 0 K", "program": "dft", "known_error": "In our tests of r²SCAN on three strongly magnetic metals, the net moment's fall with pressure was within 12% of the measured one in two of them, but three times too small in YFe₂, and in 29 crystals whose d ln m/d ln V was 1 or more, another meta-GGA found no magnetic order in half, and typically differed by a factor of two in the rest."}, "notes": ["The remaining notes are on the crystal's structure and ground state.", "r²SCAN puts the magnetic metals Cr, Fe and Co too low in energy beside many of their compounds, so one that has been made can seem unstable, most of all where that element is among its competing phases.", "r²SCAN can give a metal moments that are too large, or that the real one lacks, and can choose the wrong order."], "structure": {"cell": {"a": 4.593, "c": 4.697}, "sites": [["La", "1a", 0, 0, 0], ["Fe", "1d", 0.5, 0.5, 0.5], ["Zn", "1c", 0.5, 0.5, 0], ["Al", "2e", 0, 0.5, 0.5]], "relaxed_in": "r²SCAN", "starting_structure": "a calculated one from the Alexandria database"}, "values": {"log_moment_slope_with_log_volume": 1.93, "hydrostatic_bulk_modulus_GPa": 73.7}, "ground_state": {"method": "r²SCAN", "program": "dft", "energy_above_hull_meV_per_atom": 160, "magnetic_order": "antiferromagnetic"}, "notes_on_the_results": {"notes": ["With 2% less and more volume (steps of 0.02 in ln V), and the shape and atoms relaxed, in the same magnetic order, the pressure changes by +1.53 and −1.42 GPa, which is a bulk modulus of 73.7 GPa. Each 1% of volume changes a by 0.34% and c by 0.32%.", "The integral of the spin density's size, which is 0.50 μB per atom, changes by −4.00% when squeezed and by +3.73% when stretched, so d ln m/d ln V is 1.93."]}, "run_times": {"this_property": ["r²SCAN relaxation in a fixed cell, 5 runs (10 atoms, 432 k-points, spin-polarised, 1 step): 6 to 14 s each on 16 vCPUs, summing to 50 s."]}}